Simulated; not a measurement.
{"material": "amorphous Si₆₄Zr₁₇Ca₁₀Al₉ oxynitride with 28% N", "nominal_atomic_percent": {"Al": 3.43, "Ca": 3.81, "N": 17.34, "O": 44.59, "Si": 24.36, "Zr": 6.47}, "how_its_cells_were_made": "The learned potential PET-MAD-S 1.6 cooled 6 melts of about 101 atoms (starting temperature 3400 to 4300 K) at 74 to 95 K/ps, with its pressure corrected to DFT's, to 45% of their starting temperature, and then to 300 K in a few ps. VASP, in r²SCAN+rVV10 without spin, then relaxed each glass's atoms and volume at 0 K. Springs kept the hot anions from pairing. So fast a quench leaves more disorder than a real glass has, and the composition may really crystallise or unmix.", "cell": "Number 2 of 6. One cell's values scatter about the glass's.", "atoms_in_the_cell": {"Al": 3, "Ca": 4, "N": 17, "O": 45, "Si": 24, "Zr": 7}, "structure": {"method": "A learned potential's quench, last relaxed in r²SCAN+rVV10 by our DFT code.", "cubic_cell_side_angstrom": 10.992, "positions_angstrom": {"Al": [[6.27, 4.55, 1.19], [10.1, 4.42, 10.49], [9.18, 8.89, 1.13]], "Ca": [[2.3, 8.55, 8.71], [8.43, 8.37, 6.83], [0.97, 6.75, 0.45], [8.31, 3.85, 7.27]], "N": [[0.91, 2.11, 8.74], [3.26, 7.37, 10.68], [7.09, 1.03, 0.01], [6.04, 3.34, 10.73], [5.99, 6.59, 9.9], [6.34, 3.07, 2.31], [9.86, 2.08, 6.74], [4.63, 0.86, 1.27], [6.91, 0.08, 3.69], [3.89, 2.57, 8.74], [5.19, 6.79, 7.2], [4.33, 10.52, 4.11], [1.82, 10.25, 4.7], [3.81, 4.84, 9.79], [6.65, 8.95, 8.6], [4.04, 7.26, 4.5], [9.54, 7.54, 2.32]], "O": [[10.44, 10.24, 6.38], [2.87, 0.16, 8.51], [3.99, 9.11, 7.46], [10.65, 4.59, 5.06], [7.39, 5.79, 1.69], [2.92, 1.81, 3.97], [4.84, 5.68, 1.2], [5.95, 9.23, 5.99], [8.0, 4.02, 4.63], [5.57, 0.48, 7.94], [7.94, 0.12, 6.67], [2.08, 5.85, 5.79], [0.84, 4.27, 10.79], [1.63, 8.63, 6.56], [9.61, 4.87, 2.71], [10.11, 8.06, 8.65], [3.93, 1.15, 6.3], [7.97, 8.4, 10.97], [7.73, 2.2, 8.74], [8.84, 3.34, 10.9], [2.09, 1.24, 10.83], [5.61, 4.99, 4.14], [6.11, 2.4, 5.09], [3.62, 3.7, 5.79], [10.69, 6.43, 6.84], [9.84, 5.1, 8.88], [5.5, 9.01, 0.11], [2.24, 0.08, 2.18], [3.07, 9.96, 0.03], [0.73, 10.27, 9.27], [7.78, 6.24, 7.64], [10.95, 8.26, 4.61], [4.02, 8.48, 2.07], [9.41, 0.61, 4.46], [0.85, 4.11, 7.3], [8.91, 6.51, 4.69], [1.51, 1.99, 6.07], [1.1, 6.42, 9.13], [8.58, 9.1, 4.46], [9.01, 10.3, 2.11], [10.63, 8.87, 0.08], [6.03, 4.39, 8.24], [6.52, 8.36, 2.84], [9.14, 10.4, 9.27], [9.79, 5.91, 0.35]], "Si": [[4.08, 1.11, 7.97], [0.65, 9.43, 5.55], [6.31, 6.04, 8.25], [4.96, 3.68, 9.34], [1.58, 0.72, 9.36], [0.41, 2.44, 7.17], [8.5, 10.56, 3.61], [8.99, 6.05, 1.74], [7.6, 2.52, 10.32], [9.45, 0.6, 6.11], [10.35, 9.43, 9.58], [5.93, 1.91, 1.03], [6.47, 3.53, 3.99], [6.61, 8.19, 10.16], [4.42, 6.16, 10.6], [5.49, 8.51, 7.39], [2.99, 2.28, 5.51], [0.65, 5.31, 6.15], [9.52, 7.87, 3.95], [2.76, 0.2, 3.71], [10.62, 6.47, 8.46], [3.07, 0.41, 0.84], [3.92, 8.67, 0.47], [9.28, 4.96, 4.28]], "Zr": [[5.28, 6.92, 2.95], [4.14, 5.65, 5.71], [5.58, 10.13, 2.51], [1.97, 3.95, 9.23], [5.97, 0.39, 5.48], [3.46, 9.01, 5.44], [7.31, 0.13, 8.96]]}}, "density": {"method": "The volume that VASP's r²SCAN+rVV10 gave after the learned potential's quench.", "known_error": "It was 4% from the measured density (root mean square) in 45 oxide glasses and dense films.", "g_per_cm3": 3.14}, "thermal_conductivity": {"method": "Calculated by the harmonic theory of Allen and Feldman, in r²SCAN+rVV10 without spin, by our plane-wave PAW DFT code. That relaxed the cell's atoms again at its volume, to 0.003 eV/Å, and found its force constants by perturbation theory, at 500 eV and Γ. They were interpolated to 4×4×4 wavevectors, with the long-ranged forces of the Born charges. A mode's diffusivity sums its couplings to the others by the heat flux, and we gave that sum's delta function a Gaussian's standard deviation of 1.5 meV, which is four spacings of the lower half of the modes. The modes have Bose–Einstein statistics, and the structure is frozen at every temperature. Anharmonicity, the long free paths of sound waves, any electrons' heat and a film's interfaces are left out.", "known_error": "It usually reads low, and it failed its check on films. For about 55 bulk oxide glasses at room temperature, it gave a median 0.8 of the measured value, and 0.65 to 1.1 for eight in ten. About a quarter of those were measured as diffusivities, which we multiplied by our own heat capacities. For 19 oxide and nitride films the median was 0.8 too, but that range was 0.5 to 1.6, and it predicted the changes between one laboratory's films no better than assuming none. In–Zn and In–Ga–Zn oxides read 0.45 to 0.75, and no oxide of Hf or Zr could be checked. Other temperatures are nearly unchecked, and the cold values can be much lower still, as Si₃N₄'s was at 100 K.", "at_300_k_w_per_m_k": 0.842, "along_x_y_and_z_at_300_k_w_per_m_k": [0.821, 0.899, 0.807], "by_temperature_w_per_m_k": {"100 K": 0.403, "150 K": 0.573, "200 K": 0.692, "250 K": 0.778, "300 K": 0.842, "400 K": 0.93, "500 K": 0.984, "600 K": 1.02}}, "dielectric_response": {"method": "Perturbation theory in r²SCAN+rVV10 by our DFT code, on a shifted 2×2×2 mesh, with the ions' part from the harmonic modes at Γ. One soft mode can dominate that part in a cell.", "known_error": "These weren't themselves checked against measurements. In 356 oxide cells both constants were a median 2% above those of a method in VASP, whose static constant erred by about 25% against measured oxides. That one was 1.6 to 1.8 times too high for five of nine films with much La or Zr, and only 0.4 to 0.6 of the four highest measured constants, those of Nb₂O₅, SrTa₂O₆, LaLuO₃ and a bismuth borate.", "electronic_dielectric_constant": 3.2, "static_dielectric_constant": 9.56, "mean_born_charges_e": {"Al": 2.79, "Ca": 2.5, "N": -2.34, "O": -1.93, "Si": 3.25, "Zr": 4.33}}, "run_times": ["r²SCAN+rVV10 relaxation, perturbation theory with a field and Allen–Feldman sums in our DFT code (100 atoms): 424 s on 16 vCPUs (AMD EPYC)."]}